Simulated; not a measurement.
{"formula": "Ba2HOBr", "space_group": "P3m1", "property": "spin–orbit splittings at the band edges", "method": {"name": "r²SCAN with spin–orbit coupling", "program": "dft", "known_error": "In our tests on 11 semiconductors with no atom heavier than tellurium, r²SCAN's split-off energies were typically 5% under the measured ones (in Carrier and Wei, arXiv:cond-mat/0403409), while its gaps are usually too narrow, and its spin splittings have had only one test against measurement (Sakano et al., arXiv:1205.3005)."}, "notes": ["The bands, and so the gap, were made self-consistent with spin–orbit coupling, with no atom moved.", "Coordinates of k are in the reciprocal axes of the conventional cell.", "The remaining notes are on the crystal's structure and ground state.", "The gap in r²SCAN+rVV10 is typically 20 to 30% too narrow, by our tests."], "values": {"r²SCAN_gap_without_the_coupling_eV": 3.74, "r²SCAN_gap_with_the_coupling_eV": 3.72, "valence_top_at": "near k = (0.25, 0.25, 0.5)", "conduction_bottom_at": "near k = (0, 0.38, 0.12)", "valence_spin_splitting_meV": 51, "conduction_spin_splitting_meV": 1}, "structure": {"cell": {"a": 4.363, "c": 7.858}, "sites": [["Ba", "1a", 0, 0, 0], ["Ba", "1b", "1/3", "2/3", 0.4078], ["O", "1a", 0, 0, 0.3088], ["H", "1b", "1/3", "2/3", 0.0596], ["Br", "1c", "2/3", "1/3", 0.7128]], "relaxed_in": "r²SCAN+rVV10", "starting_structure": "a guess, made by putting other elements into another crystal's structure, and relaxing or resizing it with learned potentials"}, "ground_state": {"method": "r²SCAN+rVV10", "program": "dft", "energy_above_hull_meV_per_atom": 17, "magnetic_order": "none"}, "notes_on_the_results": {"notes": ["Without the coupling, neither edge is a threefold level that lies clear of the other bands, so no split-off energy is given.", "Spins at the valence edge: the band's two branches lie 51 meV apart. The edge is a valley away from the k-points at which time reversal makes them meet, so it has no linear coefficient. Of such points the band comes nearest to the edge at M, 2.5 meV lower, near which its branches part by 2αk, with α of 0.06 eV Å roughly along [3 2 −1], under 0.05 along [0 1 0], and next to nothing at right angles to both.", "Spins at the conduction edge: the band's two branches lie within 1 meV of each other. The edge is a valley away from the k-points at which time reversal makes them meet, so it has no linear coefficient."]}, "run_times": {"this_property": ["r²SCAN single point, 2 runs (5 atoms): 6 s (81 k-points) and 6 s (375 k-points) on 4 vCPUs.", "r²SCAN single point with band energies, 2 runs (5 atoms, 81 k-points): 8 s (bands at 70 k-points) and 9 s (bands at 63 k-points) on 4 vCPUs (Intel Xeon).", "r²SCAN+SOC single point with band energies (5 atoms, 81 k-points, with a search for the band edges over many further k-points): 8 s on 16 vCPUs (AMD EPYC).", "Together these used 4.1 vCPU-minutes."]}}